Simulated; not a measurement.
{"formula": "Cr2IrC", "space_group": "R3m", "property": "orbital make-up of the electronic states", "method": {"name": "r²SCAN, with Löwdin's projections of the states", "program": "our DFT code", "known_error": "In our tests on 61 crystals, our DFT code and VASP agreed within 0.05 eV on a centre and 1 point on a share nine times in ten, but another choice of orbitals often changes a share by 10 to 60% of itself, and typically moves a centre by 0.1 eV, or by 0.3 for an early metal's d and 0.7 for a metal's p."}, "notes": ["Our DFT code projects the states on free atoms' orbitals, made orthogonal by Löwdin's method, and our own script averages over energy, so counts and shares are approximate.", "A shell's centre is the mean energy of the middle 80% of its filled states, over all its element's atoms, and its marks are the means around their 10% and 90% points. Its count includes its share of the bonds, so a formally empty shell has one too.", "Energies are from the Fermi level, and states are counted down to −12 eV, or −17 for Cr 3d and C 2p. A shell may have gaps between its marks, so its centre is a mean and needn't be a level. Weight in a distant band can pull a mark far out, and the centre too.", "Densities of states are of both spins, and are converged to about 5%, except beside narrow peaks and in dips. Those at the Fermi level are averaged over about 0.1 eV, so beside a steep edge they take in its tail.", "The rest of the states lies in shells that aren't named, such as most elements' outer s, or in no orbital, as between the atoms. Most metals' empty p shells aren't projected on, so their neighbours' counts and shares take in part of that weight.", "These states are calculated without spin–orbit coupling, which would split Ir 5d.", "The remaining notes are on the crystal's structure and ground state.", "r²SCAN puts the magnetic metals Cr, Fe and Co too low in energy beside many of their compounds, so one that has been made can seem unstable, most of all where that element is among its competing phases.", "r²SCAN can give a metal moments that are too large, or that the real one lacks, and can choose the wrong order."], "caution": "The crystal's structure or ground state is in some doubt; see the notes after the results.", "structure": {"cell": {"a": 2.774, "c": 19.538}, "sites": [["Cr", "3a", 0, 0, 0], ["Cr", "3a", 0, 0, 0.2169], ["Ir", "3a", 0, 0, 0.4434], ["C", "3a", 0, 0, 0.6056]], "relaxed_in": "r²SCAN", "starting_structure": "a calculated one from the Alexandria database"}, "values": {"filled_shells": {"Cr 3d": {"electrons_per_atom": 5.1, "centre_eV": -2.85, "lower_mark_eV": -6.8, "upper_mark_eV": -0.5}, "Ir 5d": {"electrons_per_atom": 7.8, "centre_eV": -3.64, "lower_mark_eV": -5.9, "upper_mark_eV": -1.3}, "C 2p": {"electrons_per_atom": 3.2, "centre_eV": -5.17, "lower_mark_eV": -7.0, "upper_mark_eV": -2.8}}, "states_at_the_fermi_level_per_eV_per_atom": 0.69, "mean_states_per_eV_per_atom_in_ranges_from_the_fermi_level": {"−1.5 to 0 eV": 0.78, "−0.3 to 0 eV": 0.71, "0 to 0.3 eV": 0.66, "0 to 1.5 eV": 0.96}, "shares_at_the_fermi_level_percent": {"Cr 3d": 73, "Ir 5d": 20, "C 2p": 4, "the rest": 3}, "states_at_the_fermi_level_per_eV_per_atom_of_its_element": {"Cr 3d": 1.01, "Ir 5d": 0.54, "C 2p": 0.11}}, "ground_state": {"method": "r²SCAN", "program": "our DFT code", "energy_above_hull_meV_per_atom": 57, "magnetic_order": "antiferromagnetic"}, "notes_on_the_results": {"notes": ["Within 1.5 eV of the Fermi level the density of states, per eV and atom and averaged over about 0.1 eV, is highest (1.24) at +1.45 eV. Within 1.5 eV of the Fermi level it is lowest (0.65) at +0.20 eV.", "The remaining notes are on the crystal's structure and ground state.", "In its magnetic order, a distortion shifts atoms by up to 0.02 Å, which is averaged out in the structure that is given."]}, "run_times": {"this_property": ["Our DFT code, r²SCAN single point with density of states (8 atoms, 624 k-points, 3,360-point k-mesh for the density of states, spin-polarised): 1.7 min on 16 vCPUs (AMD EPYC)."]}}